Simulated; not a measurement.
{"material": "amorphous Si₀.₉B₀.₁O₀.₇₈N₀.₇₈ on 4H-SiC", "family": "amorphous insulators on GaN and silicon carbide", "design": {"channel": "4H-SiC", "host": "Si", "guest": "B", "share": 0.1, "nitrogen": 0.5}, "what": "one periodic stack of amorphous Si₀.₉B₀.₁O₀.₇₈N₀.₇₈ and 4H-SiC(0001), with two interfaces", "formula": "B5C120H24N43O43Si164", "method": "Quenched from the melt with the learned potential PET-MAD, and partly relaxed in r²SCAN with the channel's inner planes held. The barriers use this stack's line-up, HSE06 edges for the channel, and dielectric-dependent PBE0 edges for the vibrating glass. The channel is two mirrored halves, whose backs are capped with hydrogen and face each other across a gap.", "check_against_measurements": {"summary": "Barriers for holes were compared with 18 photoemission values from three groups, mostly of simple oxides on GaN. A change of insulator within one group's values was 0.63 eV off, against 1.03 eV for predicting no change, but among the metal oxides alone it was hardly better than predicting no change. Barriers for electrons failed the same check (1.6 eV off, no better than no change), and oxynitrides, the interface's own dipole and the other properties are unchecked.", "properties": {"barrier for holes": {"bar": "missed, with an error in a change of 0.63 eV, where 0.5 was allowed and predicting no change gives 1.03", "least_change_taken_as_resolved": "0.65 eV"}}, "failed": {"barrier for electrons": "an error in a change of 1.63 eV, against a bar of 0.50 and 1.60 for predicting no change"}}, "known_limit": "Against 12 measured cases on GaN and SiC, ten of this method's conduction edges were within about 0.8 eV, as often high as low. MgO's was about 3 eV too low, and that of an oxide of Al and Ti 1.5 eV too high. So a change in the barrier for electrons between insulators was no better than predicting none.", "caveats": ["By our own rule, a cell is partly crystallised if its cations' strongest Bragg peak is over half a perfect crystal's. Glassy ones have 0.15 to 0.4 of it, and some lie between.", "The hybrid's gaps of these glasses can miss those of real films by about 2 eV either way. Silica's is 9.9 eV against a measured 8.9 (Afanas'ev and Stesmans, 2000), and MgO's barriers on GaN are 2.3 eV for holes and 0.1 for electrons, against a measured 1.2 and 2.8 (Supardan and colleagues, 2019)."], "against_photoemission": "This very pair wasn't compared. In the check's SiO₂ on 4H-SiC, the insulator's conduction edge over the channel's valence edge is 0.13 eV above one group's measured value, and the barrier for holes is 0.88 eV above one group's measured value. Nitrogen moves the valence edge, and this design may miss by another amount.", "quench_ps": 13.8, "partly_crystallised": false, "strongest_bragg_peak_of_the_cations": 0.214, "barriers_ev": {"electrons": 1.75, "holes": 1.107}, "r2scan_gap_at_one_k_point_ev": 1.571, "largest_force_left_ev_angstrom": 0.114, "structure_from_learned_potential": {"lattice_angstrom": [[9.228, 5.328, 0.0], [-9.228, 5.328, 0.0], [0.0, 0.0, 46.024]], "sites_fractional": [["Si", 0.9989, 0.5037, 0.5942], ["Si", 0.161, 0.8351, 0.596], ["Si", 0.0009, 0.0061, 0.5938], ["Si", 0.1624, 0.3367, 0.5923], ["Si", 0.3285, 0.6739, 0.5959], ["Si", 0.335, 0.1778, 0.5968], ["Si", 0.5115, 0.5058, 0.598], ["Si", 0.6587, 0.83, 0.5975], ["Si", 0.502, 0.0086, 0.5957], ["Si", 0.6671, 0.3375, 0.596], ["Si", 0.8336, 0.6786, 0.5975], ["Si", 0.8297, 0.1709, 0.5952], ["C", 0.1645, 0.6708, 0.581], ["C", 0.3316, 0.0041, 0.5837], ["C", 0.1661, 0.1727, 0.5801], ["C", 0.3366, 0.5055, 0.5845], ["C", 0.498, 0.8377, 0.5828], ["C", 0.5034, 0.3392, 0.5821], ["C", 0.667, 0.6718, 0.5817], ["C", 0.8276, 0.0006, 0.5836], ["C", 0.6665, 0.1717, 0.5808], ["C", 0.8325, 0.5074, 0.5834], ["C", 0.999, 0.838, 0.5812], ["C", 0.9963, 0.336, 0.5804], ["Si", 0.1665, 0.6677, 0.5405], ["Si", 0.3329, 0.0007, 0.5416], ["Si", 0.1668, 0.1674, 0.5401], ["Si", 0.335, 0.5012, 0.5415], ["Si", 0.4999, 0.8341, 0.5412], ["Si", 0.5008, 0.3347, 0.5412], ["Si", 0.667, 0.6676, 0.5411], ["Si", 0.8315, 0.9993, 0.5413], ["Si", 0.6665, 0.1675, 0.5404], ["Si", 0.8327, 0.5017, 0.5414], ["Si", 0.9996, 0.8335, 0.5406], ["Si", 0.9988, 0.3332, 0.5399], ["C", 0.1667, 0.5, 0.5272], ["C", 0.3333, 0.8333, 0.5272], ["C", 0.1667, 1.0, 0.5272], ["C", 0.3333, 0.3333, 0.5272], ["C", 0.5, 0.6667, 0.5272], ["C", 0.5, 0.1667, 0.5272], ["C", 0.6667, 0.5, 0.5272], ["C", 0.8333, 0.8333, 0.5272], ["C", 0.6667, 1.0, 0.5272], ["C", 0.8333, 0.3333, 0.5272], ["C", 0.0, 0.6667, 0.5272], ["C", 0.0, 0.1667, 0.5272], ["Si", 0.1667, 0.5, 0.486], ["Si", 0.3333, 0.8333, 0.486], ["Si", 0.1667, 1.0, 0.486], ["Si", 0.3333, 0.3333, 0.486], ["Si", 0.5, 0.6667, 0.486], ["Si", 0.5, 0.1667, 0.486], ["Si", 0.6667, 0.5, 0.486], ["Si", 0.8333, 0.8333, 0.486], ["Si", 0.6667, 1.0, 0.486], ["Si", 0.8333, 0.3333, 0.486], ["Si", 0.0, 0.6667, 0.486], ["Si", 0.0, 0.1667, 0.486], ["C", 0.1667, 0.6667, 0.4723], ["C", 0.3333, 0.0, 0.4723], ["C", 0.1667, 0.1667, 0.4723], ["C", 0.3333, 0.5, 0.4723], ["C", 0.5, 0.8333, 0.4723], ["C", 0.5, 0.3333, 0.4723], ["C", 0.6667, 0.6667, 0.4723], ["C", 0.8333, 0.0, 0.4723], ["C", 0.6667, 0.1667, 0.4723], ["C", 0.8333, 0.5, 0.4723], ["C", 0.0, 0.8333, 0.4723], ["C", 0.0, 0.3333, 0.4723], ["Si", 0.1667, 0.6667, 0.4313], ["Si", 0.3333, 0.0, 0.4313], ["Si", 0.1667, 0.1667, 0.4313], ["Si", 0.3333, 0.5, 0.4313], ["Si", 0.5, 0.8333, 0.4313], ["Si", 0.5, 0.3333, 0.4313], ["Si", 0.6667, 0.6667, 0.4313], ["Si", 0.8333, 0.0, 0.4313], ["Si", 0.6667, 0.1667, 0.4313], ["Si", 0.8333, 0.5, 0.4313], ["Si", 0.0, 0.8333, 0.4313], ["Si", 0.0, 0.3333, 0.4313], ["C", 1.0, 0.5, 0.4178], ["C", 0.1667, 0.8333, 0.4178], ["C", 0.0, 0.0, 0.4178], ["C", 0.1667, 0.3333, 0.4178], ["C", 0.3333, 0.6667, 0.4178], ["C", 0.3333, 0.1667, 0.4178], ["C", 0.5, 0.5, 0.4178], ["C", 0.6667, 0.8333, 0.4178], ["C", 0.5, 1.0, 0.4178], ["C", 0.6667, 0.3333, 0.4178], ["C", 0.8333, 0.6667, 0.4178], ["C", 0.8333, 0.1667, 0.4178], ["Si", 1.0, 0.5, 0.3766], ["Si", 0.1667, 0.8333, 0.3766], ["Si", 0.0, 0.0, 0.3766], ["Si", 0.1667, 0.3333, 0.3766], ["Si", 0.3333, 0.6667, 0.3766], ["Si", 0.3333, 0.1667, 0.3766], ["Si", 0.5, 0.5, 0.3766], ["Si", 0.6667, 0.8333, 0.3766], ["Si", 0.5, 1.0, 0.3766], ["Si", 0.6667, 0.3333, 0.3766], ["Si", 0.8333, 0.6667, 0.3766], ["Si", 0.8333, 0.1667, 0.3766], ["C", 0.1667, 0.6667, 0.3629], ["C", 0.3333, 0.0, 0.3629], ["C", 0.1667, 0.1667, 0.3629], ["C", 0.3333, 0.5, 0.3629], ["C", 0.5, 0.8333, 0.3629], ["C", 0.5, 0.3333, 0.3629], ["C", 0.6667, 0.6667, 0.3629], ["C", 0.8333, 0.0, 0.3629], ["C", 0.6667, 0.1667, 0.3629], ["C", 0.8333, 0.5, 0.3629], ["C", 0.0, 0.8333, 0.3629], ["C", 0.0, 0.3333, 0.3629], ["H", 0.1667, 0.6667, 0.3397], ["H", 0.3333, 0.0, 0.3397], ["H", 0.1667, 0.1667, 0.3397], ["H", 0.3333, 0.5, 0.3397], ["H", 0.5, 0.8333, 0.3397], ["H", 0.5, 0.3333, 0.3397], ["H", 0.6667, 0.6667, 0.3397], ["H", 0.8333, 0.0, 0.3397], ["H", 0.6667, 0.1667, 0.3397], ["H", 0.8333, 0.5, 0.3397], ["H", 0.0, 0.8333, 0.3397], ["H", 0.0, 0.3333, 0.3397], ["Si", 0.9948, 0.4996, 0.0017], ["Si", 0.1716, 0.8395, 0.0008], ["Si", 0.0019, 0.0027, 0.0015], ["Si", 0.1652, 0.331, 0.9986], ["Si", 0.3258, 0.6563, 0.9981], ["Si", 0.3421, 0.1689, 0.9993], ["Si", 0.4985, 0.491, 0.9979], ["Si", 0.6644, 0.8329, 0.0008], ["Si", 0.5016, 0.9989, 0.0012], ["Si", 0.6747, 0.3403, 0.0015], ["Si", 0.8417, 0.6754, 0.0022], ["Si", 0.8334, 0.1643, 0.0002], ["C", 0.1661, 0.6669, 0.0126], ["C", 0.3378, 0.0025, 0.0142], ["C", 0.1721, 0.1692, 0.0128], ["C", 0.3337, 0.4962, 0.0123], ["C", 0.4945, 0.8273, 0.0134], ["C", 0.504, 0.3332, 0.0139], ["C", 0.6652, 0.6643, 0.0117], ["C", 0.8329, 0.9986, 0.0148], ["C", 0.6691, 0.1683, 0.0134], ["C", 0.8348, 0.5054, 0.0159], ["C", 0.0062, 0.8395, 0.0155], ["C", 1.0, 0.3329, 0.0133], ["Si", 0.1671, 0.667, 0.0544], ["Si", 0.3341, 0.0007, 0.055], ["Si", 0.1681, 0.1676, 0.0543], ["Si", 0.3334, 0.4992, 0.054], ["Si", 0.4982, 0.8316, 0.0546], ["Si", 0.5003, 0.3334, 0.0548], ["Si", 0.6657, 0.6658, 0.0542], ["Si", 0.8332, 0.9998, 0.0552], ["Si", 0.6672, 0.1669, 0.0548], ["Si", 0.8335, 0.501, 0.0559], ["Si", 0.0014, 0.8347, 0.0556], ["Si", 0.0, 0.3329, 0.0546], ["C", 0.1667, 0.5, 0.0683], ["C", 0.3333, 0.8333, 0.0683], ["C", 0.1667, 1.0, 0.0683], ["C", 0.3333, 0.3333, 0.0683], ["C", 0.5, 0.6667, 0.0683], ["C", 0.5, 0.1667, 0.0683], ["C", 0.6667, 0.5, 0.0683], ["C", 0.8333, 0.8333, 0.0683], ["C", 0.6667, 1.0, 0.0683], ["C", 0.8333, 0.3333, 0.0683], ["C", 0.0, 0.6667, 0.0683], ["C", 0.0, 0.1667, 0.0683], ["Si", 0.1667, 0.5, 0.1094], ["Si", 0.3333, 0.8333, 0.1094], ["Si", 0.1667, 1.0, 0.1094], ["Si", 0.3333, 0.3333, 0.1094], ["Si", 0.5, 0.6667, 0.1094], ["Si", 0.5, 0.1667, 0.1094], ["Si", 0.6667, 0.5, 0.1094], ["Si", 0.8333, 0.8333, 0.1094], ["Si", 0.6667, 1.0, 0.1094], ["Si", 0.8333, 0.3333, 0.1094], ["Si", 0.0, 0.6667, 0.1094], ["Si", 0.0, 0.1667, 0.1094], ["C", 0.1667, 0.6667, 0.1231], ["C", 0.3333, 0.0, 0.1231], ["C", 0.1667, 0.1667, 0.1231], ["C", 0.3333, 0.5, 0.1231], ["C", 0.5, 0.8333, 0.1231], ["C", 0.5, 0.3333, 0.1231], ["C", 0.6667, 0.6667, 0.1231], ["C", 0.8333, 0.0, 0.1231], ["C", 0.6667, 0.1667, 0.1231], ["C", 0.8333, 0.5, 0.1231], ["C", 0.0, 0.8333, 0.1231], ["C", 0.0, 0.3333, 0.1231], ["Si", 0.1667, 0.6667, 0.1641], ["Si", 0.3333, 0.0, 0.1641], ["Si", 0.1667, 0.1667, 0.1641], ["Si", 0.3333, 0.5, 0.1641], ["Si", 0.5, 0.8333, 0.1641], ["Si", 0.5, 0.3333, 0.1641], ["Si", 0.6667, 0.6667, 0.1641], ["Si", 0.8333, 0.0, 0.1641], ["Si", 0.6667, 0.1667, 0.1641], ["Si", 0.8333, 0.5, 0.1641], ["Si", 0.0, 0.8333, 0.1641], ["Si", 0.0, 0.3333, 0.1641], ["C", 1.0, 0.5, 0.1777], ["C", 0.1667, 0.8333, 0.1777], ["C", 0.0, 0.0, 0.1777], ["C", 0.1667, 0.3333, 0.1777], ["C", 0.3333, 0.6667, 0.1777], ["C", 0.3333, 0.1667, 0.1777], ["C", 0.5, 0.5, 0.1777], ["C", 0.6667, 0.8333, 0.1777], ["C", 0.5, 1.0, 0.1777], ["C", 0.6667, 0.3333, 0.1777], ["C", 0.8333, 0.6667, 0.1777], ["C", 0.8333, 0.1667, 0.1777], ["Si", 1.0, 0.5, 0.2188], ["Si", 0.1667, 0.8333, 0.2188], ["Si", 0.0, 0.0, 0.2188], ["Si", 0.1667, 0.3333, 0.2188], ["Si", 0.3333, 0.6667, 0.2188], ["Si", 0.3333, 0.1667, 0.2188], ["Si", 0.5, 0.5, 0.2188], ["Si", 0.6667, 0.8333, 0.2188], ["Si", 0.5, 1.0, 0.2188], ["Si", 0.6667, 0.3333, 0.2188], ["Si", 0.8333, 0.6667, 0.2188], ["Si", 0.8333, 0.1667, 0.2188], ["C", 0.1667, 0.6667, 0.2325], ["C", 0.3333, 0.0, 0.2325], ["C", 0.1667, 0.1667, 0.2325], ["C", 0.3333, 0.5, 0.2325], ["C", 0.5, 0.8333, 0.2325], ["C", 0.5, 0.3333, 0.2325], ["C", 0.6667, 0.6667, 0.2325], ["C", 0.8333, 0.0, 0.2325], ["C", 0.6667, 0.1667, 0.2325], ["C", 0.8333, 0.5, 0.2325], ["C", 0.0, 0.8333, 0.2325], ["C", 0.0, 0.3333, 0.2325], ["H", 0.1667, 0.6667, 0.2558], ["H", 0.3333, 0.0, 0.2558], ["H", 0.1667, 0.1667, 0.2558], ["H", 0.3333, 0.5, 0.2558], ["H", 0.5, 0.8333, 0.2558], ["H", 0.5, 0.3333, 0.2558], ["H", 0.6667, 0.6667, 0.2558], ["H", 0.8333, 0.0, 0.2558], ["H", 0.6667, 0.1667, 0.2558], ["H", 0.8333, 0.5, 0.2558], ["H", 0.0, 0.8333, 0.2558], ["H", 0.0, 0.3333, 0.2558], ["N", 0.0603, 0.9376, 0.681], ["N", 0.5584, 0.1129, 0.8739], ["Si", 0.2181, 0.4754, 0.9393], ["Si", 0.3747, 0.5999, 0.8818], ["O", 0.5386, 0.7331, 0.8782], ["O", 0.6688, 0.3218, 0.6318], ["Si", 0.6612, 0.1725, 0.7205], ["N", 0.786, 0.6446, 0.7324], ["Si", 0.621, 0.2176, 0.8383], ["O", 0.8158, 0.6488, 0.8744], ["O", 0.3299, 0.5135, 0.8503], ["Si", 0.6718, 0.8166, 0.9005], ["O", 0.8285, 0.8928, 0.8861], ["N", 0.1682, 0.4847, 0.7283], ["N", 0.6322, 0.1532, 0.6829], ["N", 0.4518, 0.3564, 0.7687], ["O", 0.2333, 0.8599, 0.8637], ["N", 0.8378, 0.0099, 0.6855], ["O", 0.019, 0.1096, 0.7227], ["Si", 0.0454, 0.4867, 0.7029], ["Si", 0.8427, 0.5378, 0.8553], ["N", 0.5192, 0.3537, 0.9166], ["Si", 0.7738, 0.4766, 0.7387], ["N", 0.3611, 0.5115, 0.9141], ["Si", 0.8357, 0.9966, 0.7265], ["O", 0.8278, 0.1157, 0.8689], ["O", 0.1486, 0.216, 0.6748], ["Si", 0.6901, 0.8671, 0.6721], ["O", 0.9816, 0.8165, 0.9181], ["N", 0.6662, 0.694, 0.6786], ["O", 0.7053, 0.3745, 0.9661], ["O", 0.6518, 0.8473, 0.9655], ["Si", 0.9432, 0.8062, 0.7477], ["Si", 0.3172, 0.5967, 0.8209], ["O", 0.083, 0.4605, 0.92], ["N", 0.0016, 0.0039, 0.9636], ["O", 0.3085, 0.8421, 0.7709], ["N", 0.6749, 0.674, 0.9194], ["N", 0.7445, 0.9455, 0.8142], ["O", 0.7425, 0.1858, 0.8237], ["O", 0.119, 0.6325, 0.6821], ["N", 0.3104, 0.6895, 0.6333], ["N", 0.362, 0.1665, 0.8711], ["N", 0.1194, 0.8793, 0.7321], ["Si", 0.0167, 0.072, 0.6888], ["Si", 0.481, 0.9811, 0.6898], ["N", 0.6229, 0.3028, 0.7342], ["O", 0.9864, 0.1402, 0.9141], ["Si", 0.4279, 0.219, 0.7426], ["N", 0.1814, 0.8747, 0.9633], ["N", 0.1407, 0.3163, 0.9605], ["B", 0.752, 0.0677, 0.8198], ["O", 0.6782, 0.8364, 0.7232], ["Si", 0.4431, 0.7129, 0.6562], ["Si", 0.47, 0.5207, 0.767], ["Si", 0.657, 0.9913, 0.9508], ["O", 0.5897, 0.6529, 0.787], ["Si", 0.656, 0.6756, 0.7154], ["Si", 0.0167, 0.8577, 0.9519], ["N", 0.4789, 0.5618, 0.7308], ["Si", 0.6031, 0.8104, 0.7972], ["O", 0.9021, 0.5854, 0.8231], ["Si", 0.8314, 0.6663, 0.9096], ["O", 0.8807, 0.7095, 0.9675], ["O", 0.1254, 0.3107, 0.6293], ["O", 0.5644, 0.8772, 0.7697], ["N", 0.627, 0.788, 0.6359], ["Si", 0.2089, 0.9773, 0.7021], ["Si", 0.9898, 0.1499, 0.9487], ["Si", 0.166, 0.6793, 0.8631], ["Si", 0.0036, 0.8579, 0.6467], ["N", 0.1226, 0.8016, 0.6335], ["O", 0.2736, 0.671, 0.8866], ["B", 0.8361, 0.4686, 0.9531], ["N", 0.5028, 0.9952, 0.9632], ["N", 0.8516, 0.5252, 0.9238], ["Si", 0.5348, 0.284, 0.8841], ["Si", 0.1435, 0.6619, 0.6468], ["N", 0.293, 0.2626, 0.8191], ["Si", 0.3569, 0.0068, 0.8797], ["N", 0.332, 0.207, 0.6322], ["O", 0.8053, 0.2791, 0.9056], ["O", 0.2927, 0.6137, 0.9627], ["N", 0.8262, 0.1371, 0.9626], ["N", 0.6571, 0.9673, 0.9143], ["O", 0.0851, 0.5729, 0.7803], ["Si", 0.3455, 0.5866, 0.715], ["Si", 0.6679, 0.1815, 0.6465], ["O", 0.5596, 0.5314, 0.6327], ["Si", 0.2012, 0.9074, 0.7655], ["O", 0.9029, 0.4669, 0.7202], ["N", 0.0191, 0.4981, 0.6315], ["Si", 0.2364, 0.1816, 0.8496], ["N", 0.8301, 0.1947, 0.6334], ["N", 0.6765, 0.3755, 0.8584], ["N", 0.5017, 0.0158, 0.7271], ["O", 0.5089, 0.1951, 0.8135], ["O", 0.8172, 0.4924, 0.7729], ["N", 0.9916, 0.5451, 0.8728], ["Si", 0.5181, 0.516, 0.9264], ["B", 0.8992, 0.2226, 0.756], ["Si", 0.9401, 0.4509, 0.9053], ["N", 0.0777, 0.0969, 0.862], ["O", 0.3741, 0.7414, 0.7263], ["N", 0.5274, 0.863, 0.6771], ["O", 0.3138, 0.9354, 0.6833], ["N", 0.0236, 0.7884, 0.7801], ["N", 0.0258, 0.0159, 0.6306], ["B", 0.4616, 0.3094, 0.9472], ["O", 0.9629, 0.4958, 0.9668], ["Si", 0.9896, 0.3373, 0.6451], ["O", 0.8807, 0.9141, 0.7537], ["Si", 0.9423, 0.0647, 0.8814], ["Si", 0.962, 0.6127, 0.7897], ["Si", 0.441, 0.8711, 0.7492], ["Si", 0.3849, 0.2243, 0.7963], ["Si", 0.1293, 0.4627, 0.7656], ["N", 0.0016, 0.2967, 0.7744], ["O", 0.2957, 0.5197, 0.7858], ["O", 0.5329, 0.036, 0.631], ["N", 0.3208, 0.0915, 0.7701], ["Si", 0.713, 0.1171, 0.8915], ["O", 0.9933, 0.3516, 0.6802], ["O", 0.3561, 0.5774, 0.6798], ["Si", 0.3533, 0.0023, 0.9493], ["N", 0.3797, 0.171, 0.9613], ["O", 0.3493, 0.9829, 0.9145], ["O", 0.3268, 0.1486, 0.7134], ["B", 0.6755, 0.6646, 0.6458], ["O", 0.4642, 0.748, 0.8192], ["O", 0.1941, 0.6358, 0.8308], ["N", 0.8319, 0.7133, 0.6352], ["N", 0.792, 0.1375, 0.7369], ["Si", 0.1751, 0.1807, 0.6419], ["N", 0.4844, 0.4467, 0.9611]]}, "structure_after_r2scan": {"lattice_angstrom": [[9.228, 5.328, 0.0], [-9.228, 5.328, 0.0], [0.0, 0.0, 46.024]], "sites_fractional": [["Si", 0.9988, 0.5006, 0.5941], ["Si", 0.1609, 0.8318, 0.5958], ["Si", 0.0013, 0.0032, 0.5936], ["Si", 0.1622, 0.3337, 0.5923], ["Si", 0.3282, 0.6709, 0.5957], ["Si", 0.3352, 0.1757, 0.5964], ["Si", 0.51, 0.5022, 0.5975], ["Si", 0.6586, 0.8271, 0.5973], ["Si", 0.5015, 0.0056, 0.5954], ["Si", 0.6659, 0.3343, 0.5959], ["Si", 0.8333, 0.6754, 0.597], ["Si", 0.8292, 0.168, 0.5949], ["C", 0.1643, 0.668, 0.5809], ["C", 0.3314, 0.0016, 0.5836], ["C", 0.1659, 0.1704, 0.5799], ["C", 0.3356, 0.5029, 0.5844], ["C", 0.4979, 0.8352, 0.5827], ["C", 0.5033, 0.3366, 0.5817], ["C", 0.6665, 0.6692, 0.5814], ["C", 0.8281, 0.9983, 0.5836], ["C", 0.666, 0.1691, 0.5807], ["C", 0.8323, 0.5042, 0.5834], ["C", 0.9991, 0.8354, 0.5809], ["C", 0.9962, 0.3333, 0.5803], ["Si", 0.1664, 0.6673, 0.5404], ["Si", 0.3328, 0.0002, 0.5416], ["Si", 0.1668, 0.1671, 0.54], ["Si", 0.3348, 0.5007, 0.5415], ["Si", 0.4999, 0.8336, 0.5412], ["Si", 0.501, 0.3342, 0.5411], ["Si", 0.6669, 0.6671, 0.541], ["Si", 0.8314, 0.9988, 0.5414], ["Si", 0.6665, 0.1672, 0.5404], ["Si", 0.8326, 0.5011, 0.5414], ["Si", 0.9996, 0.8332, 0.5406], ["Si", 0.9987, 0.3328, 0.5399], ["C", 0.1667, 0.5, 0.5272], ["C", 0.3333, 0.8333, 0.5272], ["C", 0.1667, 1.0, 0.5272], ["C", 0.3333, 0.3333, 0.5272], ["C", 0.5, 0.6667, 0.5272], ["C", 0.5, 0.1667, 0.5272], ["C", 0.6667, 0.5, 0.5272], ["C", 0.8333, 0.8333, 0.5272], ["C", 0.6667, 1.0, 0.5272], ["C", 0.8333, 0.3333, 0.5272], ["C", 0.0, 0.6667, 0.5272], ["C", 0.0, 0.1667, 0.5272], ["Si", 0.1667, 0.5, 0.486], ["Si", 0.3333, 0.8333, 0.486], ["Si", 0.1667, 1.0, 0.486], ["Si", 0.3333, 0.3333, 0.486], ["Si", 0.5, 0.6667, 0.486], ["Si", 0.5, 0.1667, 0.486], ["Si", 0.6667, 0.5, 0.486], ["Si", 0.8333, 0.8333, 0.486], ["Si", 0.6667, 1.0, 0.486], ["Si", 0.8333, 0.3333, 0.486], ["Si", 0.0, 0.6667, 0.486], ["Si", 0.0, 0.1667, 0.486], ["C", 0.1667, 0.6667, 0.4723], ["C", 0.3333, 0.0, 0.4723], ["C", 0.1667, 0.1667, 0.4723], ["C", 0.3333, 0.5, 0.4723], ["C", 0.5, 0.8333, 0.4723], ["C", 0.5, 0.3333, 0.4723], ["C", 0.6667, 0.6667, 0.4723], ["C", 0.8333, 0.0, 0.4723], ["C", 0.6667, 0.1667, 0.4723], ["C", 0.8333, 0.5, 0.4723], ["C", 0.0, 0.8333, 0.4723], ["C", 0.0, 0.3333, 0.4723], ["Si", 0.1667, 0.6667, 0.4313], ["Si", 0.3333, 0.0, 0.4313], ["Si", 0.1667, 0.1667, 0.4313], ["Si", 0.3333, 0.5, 0.4313], ["Si", 0.5, 0.8333, 0.4313], ["Si", 0.5, 0.3333, 0.4313], ["Si", 0.6667, 0.6667, 0.4313], ["Si", 0.8333, 0.0, 0.4313], ["Si", 0.6667, 0.1667, 0.4313], ["Si", 0.8333, 0.5, 0.4313], ["Si", 0.0, 0.8333, 0.4313], ["Si", 0.0, 0.3333, 0.4313], ["C", 1.0, 0.5, 0.4178], ["C", 0.1667, 0.8333, 0.4178], ["C", 0.0, 0.0, 0.4178], ["C", 0.1667, 0.3333, 0.4178], ["C", 0.3333, 0.6667, 0.4178], ["C", 0.3333, 0.1667, 0.4178], ["C", 0.5, 0.5, 0.4178], ["C", 0.6667, 0.8333, 0.4178], ["C", 0.5, 1.0, 0.4178], ["C", 0.6667, 0.3333, 0.4178], ["C", 0.8333, 0.6667, 0.4178], ["C", 0.8333, 0.1667, 0.4178], ["Si", 1.0, 0.5, 0.3766], ["Si", 0.1667, 0.8333, 0.3766], ["Si", 0.0, 0.0, 0.3766], ["Si", 0.1667, 0.3333, 0.3766], ["Si", 0.3333, 0.6667, 0.3766], ["Si", 0.3333, 0.1667, 0.3766], ["Si", 0.5, 0.5, 0.3766], ["Si", 0.6667, 0.8333, 0.3766], ["Si", 0.5, 1.0, 0.3766], ["Si", 0.6667, 0.3333, 0.3766], ["Si", 0.8333, 0.6667, 0.3766], ["Si", 0.8333, 0.1667, 0.3766], ["C", 0.1667, 0.6667, 0.3629], ["C", 0.3333, 0.0, 0.3629], ["C", 0.1667, 0.1667, 0.3629], ["C", 0.3333, 0.5, 0.3629], ["C", 0.5, 0.8333, 0.3629], ["C", 0.5, 0.3333, 0.3629], ["C", 0.6667, 0.6667, 0.3629], ["C", 0.8333, 0.0, 0.3629], ["C", 0.6667, 0.1667, 0.3629], ["C", 0.8333, 0.5, 0.3629], ["C", 0.0, 0.8333, 0.3629], ["C", 0.0, 0.3333, 0.3629], ["H", 0.1667, 0.6667, 0.3397], ["H", 0.3333, 0.0, 0.3397], ["H", 0.1667, 0.1667, 0.3397], ["H", 0.3333, 0.5, 0.3397], ["H", 0.5, 0.8333, 0.3397], ["H", 0.5, 0.3333, 0.3397], ["H", 0.6667, 0.6667, 0.3397], ["H", 0.8333, 0.0, 0.3397], ["H", 0.6667, 0.1667, 0.3397], ["H", 0.8333, 0.5, 0.3397], ["H", 0.0, 0.8333, 0.3397], ["H", 0.0, 0.3333, 0.3397], ["Si", 0.9938, 0.4964, 0.0014], ["Si", 0.1704, 0.836, 0.0005], ["Si", 0.0004, 0.999, 0.0013], ["Si", 0.1639, 0.3277, 0.9983], ["Si", 0.3246, 0.6527, 0.9978], ["Si", 0.3405, 0.1654, 0.999], ["Si", 0.4976, 0.4879, 0.9977], ["Si", 0.6635, 0.8296, 0.0006], ["Si", 0.5007, 0.9959, 0.0009], ["Si", 0.6735, 0.3374, 0.0012], ["Si", 0.8405, 0.6721, 0.0019], ["Si", 0.8323, 0.1611, 0.9998], ["C", 0.1653, 0.664, 0.0124], ["C", 0.3367, 0.9993, 0.0141], ["C", 0.1706, 0.1659, 0.0127], ["C", 0.333, 0.4934, 0.0121], ["C", 0.4937, 0.8246, 0.0132], ["C", 0.5029, 0.3303, 0.0138], ["C", 0.6647, 0.6617, 0.0116], ["C", 0.832, 0.9959, 0.0146], ["C", 0.6682, 0.1657, 0.0132], ["C", 0.8342, 0.5029, 0.0157], ["C", 0.005, 0.8363, 0.0153], ["C", 0.9991, 0.3302, 0.0132], ["Si", 0.1668, 0.6665, 0.0543], ["Si", 0.334, 0.0002, 0.0549], ["Si", 0.168, 0.1671, 0.0543], ["Si", 0.3333, 0.4987, 0.0539], ["Si", 0.4978, 0.8309, 0.0544], ["Si", 0.5002, 0.3328, 0.0547], ["Si", 0.6655, 0.6652, 0.0541], ["Si", 0.8331, 0.9993, 0.055], ["Si", 0.6671, 0.1666, 0.0546], ["Si", 0.8333, 0.5007, 0.0557], ["Si", 0.0012, 0.8343, 0.0555], ["Si", 0.9997, 0.3324, 0.0545], ["C", 0.1667, 0.5, 0.0683], ["C", 0.3333, 0.8333, 0.0683], ["C", 0.1667, 1.0, 0.0683], ["C", 0.3333, 0.3333, 0.0683], ["C", 0.5, 0.6667, 0.0683], ["C", 0.5, 0.1667, 0.0683], ["C", 0.6667, 0.5, 0.0683], ["C", 0.8333, 0.8333, 0.0683], ["C", 0.6667, 1.0, 0.0683], ["C", 0.8333, 0.3333, 0.0683], ["C", 0.0, 0.6667, 0.0683], ["C", 0.0, 0.1667, 0.0683], ["Si", 0.1667, 0.5, 0.1094], ["Si", 0.3333, 0.8333, 0.1094], ["Si", 0.1667, 1.0, 0.1094], ["Si", 0.3333, 0.3333, 0.1094], ["Si", 0.5, 0.6667, 0.1094], ["Si", 0.5, 0.1667, 0.1094], ["Si", 0.6667, 0.5, 0.1094], ["Si", 0.8333, 0.8333, 0.1094], ["Si", 0.6667, 1.0, 0.1094], ["Si", 0.8333, 0.3333, 0.1094], ["Si", 0.0, 0.6667, 0.1094], ["Si", 0.0, 0.1667, 0.1094], ["C", 0.1667, 0.6667, 0.1231], ["C", 0.3333, 0.0, 0.1231], ["C", 0.1667, 0.1667, 0.1231], ["C", 0.3333, 0.5, 0.1231], ["C", 0.5, 0.8333, 0.1231], ["C", 0.5, 0.3333, 0.1231], ["C", 0.6667, 0.6667, 0.1231], ["C", 0.8333, 0.0, 0.1231], ["C", 0.6667, 0.1667, 0.1231], ["C", 0.8333, 0.5, 0.1231], ["C", 0.0, 0.8333, 0.1231], ["C", 0.0, 0.3333, 0.1231], ["Si", 0.1667, 0.6667, 0.1641], ["Si", 0.3333, 0.0, 0.1641], ["Si", 0.1667, 0.1667, 0.1641], ["Si", 0.3333, 0.5, 0.1641], ["Si", 0.5, 0.8333, 0.1641], ["Si", 0.5, 0.3333, 0.1641], ["Si", 0.6667, 0.6667, 0.1641], ["Si", 0.8333, 0.0, 0.1641], ["Si", 0.6667, 0.1667, 0.1641], ["Si", 0.8333, 0.5, 0.1641], ["Si", 0.0, 0.8333, 0.1641], ["Si", 0.0, 0.3333, 0.1641], ["C", 1.0, 0.5, 0.1777], ["C", 0.1667, 0.8333, 0.1777], ["C", 0.0, 0.0, 0.1777], ["C", 0.1667, 0.3333, 0.1777], ["C", 0.3333, 0.6667, 0.1777], ["C", 0.3333, 0.1667, 0.1777], ["C", 0.5, 0.5, 0.1777], ["C", 0.6667, 0.8333, 0.1777], ["C", 0.5, 1.0, 0.1777], ["C", 0.6667, 0.3333, 0.1777], ["C", 0.8333, 0.6667, 0.1777], ["C", 0.8333, 0.1667, 0.1777], ["Si", 1.0, 0.5, 0.2188], ["Si", 0.1667, 0.8333, 0.2188], ["Si", 0.0, 0.0, 0.2188], ["Si", 0.1667, 0.3333, 0.2188], ["Si", 0.3333, 0.6667, 0.2188], ["Si", 0.3333, 0.1667, 0.2188], ["Si", 0.5, 0.5, 0.2188], ["Si", 0.6667, 0.8333, 0.2188], ["Si", 0.5, 1.0, 0.2188], ["Si", 0.6667, 0.3333, 0.2188], ["Si", 0.8333, 0.6667, 0.2188], ["Si", 0.8333, 0.1667, 0.2188], ["C", 0.1667, 0.6667, 0.2325], ["C", 0.3333, 0.0, 0.2325], ["C", 0.1667, 0.1667, 0.2325], ["C", 0.3333, 0.5, 0.2325], ["C", 0.5, 0.8333, 0.2325], ["C", 0.5, 0.3333, 0.2325], ["C", 0.6667, 0.6667, 0.2325], ["C", 0.8333, 0.0, 0.2325], ["C", 0.6667, 0.1667, 0.2325], ["C", 0.8333, 0.5, 0.2325], ["C", 0.0, 0.8333, 0.2325], ["C", 0.0, 0.3333, 0.2325], ["H", 0.1667, 0.6667, 0.2558], ["H", 0.3333, 0.0, 0.2558], ["H", 0.1667, 0.1667, 0.2558], ["H", 0.3333, 0.5, 0.2558], ["H", 0.5, 0.8333, 0.2558], ["H", 0.5, 0.3333, 0.2558], ["H", 0.6667, 0.6667, 0.2558], ["H", 0.8333, 0.0, 0.2558], ["H", 0.6667, 0.1667, 0.2558], ["H", 0.8333, 0.5, 0.2558], ["H", 0.0, 0.8333, 0.2558], ["H", 0.0, 0.3333, 0.2558], ["N", 0.0615, 0.9312, 0.6808], ["N", 0.556, 0.1029, 0.8735], ["Si", 0.2167, 0.4692, 0.9392], ["Si", 0.372, 0.5917, 0.8815], ["O", 0.5363, 0.7243, 0.8778], ["O", 0.6659, 0.3156, 0.6316], ["Si", 0.6611, 0.1638, 0.7204], ["N", 0.7874, 0.636, 0.7318], ["Si", 0.6184, 0.2067, 0.838], ["O", 0.8156, 0.6404, 0.874], ["O", 0.3277, 0.5035, 0.8503], ["Si", 0.6695, 0.8085, 0.9], ["O", 0.8249, 0.8842, 0.8851], ["N", 0.168, 0.4756, 0.7281], ["N", 0.6311, 0.1452, 0.6827], ["N", 0.4519, 0.3457, 0.7684], ["O", 0.2326, 0.8526, 0.8632], ["N", 0.8393, 0.0026, 0.6853], ["O", 0.0203, 0.1024, 0.7228], ["Si", 0.0461, 0.4788, 0.7029], ["Si", 0.841, 0.5281, 0.855], ["N", 0.5172, 0.3469, 0.9163], ["Si", 0.7736, 0.4671, 0.7384], ["N", 0.3588, 0.5045, 0.9141], ["Si", 0.8368, 0.9889, 0.7262], ["O", 0.8255, 0.1075, 0.8686], ["O", 0.1504, 0.2096, 0.6749], ["Si", 0.6888, 0.8589, 0.6728], ["O", 0.9793, 0.8109, 0.9178], ["N", 0.6656, 0.6854, 0.6782], ["O", 0.7038, 0.3706, 0.9657], ["O", 0.6503, 0.8421, 0.9653], ["Si", 0.9435, 0.7964, 0.7474], ["Si", 0.3146, 0.5855, 0.8206], ["O", 0.0819, 0.4525, 0.9195], ["N", 0.9999, 0.9985, 0.9632], ["O", 0.3082, 0.8321, 0.7707], ["N", 0.673, 0.6662, 0.9187], ["N", 0.7433, 0.9331, 0.8145], ["O", 0.7366, 0.1717, 0.8231], ["O", 0.1189, 0.625, 0.6822], ["N", 0.3102, 0.6851, 0.6331], ["N", 0.3604, 0.1586, 0.8706], ["N", 0.1199, 0.8703, 0.7319], ["Si", 0.0182, 0.0655, 0.6889], ["Si", 0.4802, 0.9732, 0.6898], ["N", 0.6226, 0.2939, 0.7338], ["O", 0.9841, 0.1325, 0.9137], ["Si", 0.4287, 0.208, 0.7424], ["N", 0.18, 0.8706, 0.963], ["N", 0.1387, 0.3103, 0.9602], ["B", 0.7491, 0.0545, 0.82], ["O", 0.6792, 0.8283, 0.7222], ["Si", 0.4422, 0.7064, 0.656], ["Si", 0.4743, 0.5111, 0.7663], ["Si", 0.6555, 0.9853, 0.9504], ["O", 0.5903, 0.643, 0.7866], ["Si", 0.6572, 0.6668, 0.7149], ["Si", 0.015, 0.8523, 0.9516], ["N", 0.48, 0.5521, 0.7303], ["Si", 0.6023, 0.7993, 0.7973], ["O", 0.9008, 0.5753, 0.8228], ["Si", 0.8301, 0.6593, 0.9092], ["O", 0.8798, 0.7039, 0.9671], ["O", 0.1231, 0.3042, 0.6292], ["O", 0.5653, 0.8673, 0.7697], ["N", 0.6262, 0.7815, 0.6357], ["Si", 0.2087, 0.969, 0.702], ["Si", 0.9879, 0.144, 0.9483], ["Si", 0.1642, 0.6711, 0.8627], ["Si", 0.0035, 0.8525, 0.6465], ["N", 0.1207, 0.7944, 0.6331], ["O", 0.2724, 0.6641, 0.8862], ["B", 0.8353, 0.4643, 0.9529], ["N", 0.5013, 0.99, 0.9627], ["N", 0.8515, 0.5195, 0.9235], ["Si", 0.5328, 0.2761, 0.8837], ["Si", 0.1432, 0.6561, 0.6468], ["N", 0.2896, 0.2516, 0.8186], ["Si", 0.3552, 0.9993, 0.8795], ["N", 0.3345, 0.2084, 0.6317], ["O", 0.8032, 0.2718, 0.9051], ["O", 0.2905, 0.6082, 0.9624], ["N", 0.8248, 0.1316, 0.9621], ["N", 0.6554, 0.9594, 0.914], ["O", 0.0828, 0.5617, 0.7798], ["Si", 0.3454, 0.5769, 0.715], ["Si", 0.6663, 0.176, 0.6464], ["O", 0.5595, 0.5261, 0.632], ["Si", 0.2003, 0.8964, 0.7654], ["O", 0.9025, 0.4573, 0.7199], ["N", 0.0201, 0.4931, 0.6313], ["Si", 0.2335, 0.1727, 0.8493], ["N", 0.8287, 0.1913, 0.633], ["N", 0.6749, 0.3657, 0.8579], ["N", 0.5017, 0.0067, 0.7271], ["O", 0.5065, 0.1848, 0.8134], ["O", 0.8156, 0.4828, 0.7726], ["N", 0.9901, 0.5353, 0.8724], ["Si", 0.5161, 0.5092, 0.9262], ["B", 0.8978, 0.2129, 0.7562], ["Si", 0.9391, 0.4437, 0.905], ["N", 0.0748, 0.0895, 0.8615], ["O", 0.3762, 0.7321, 0.7263], ["N", 0.5267, 0.8565, 0.6768], ["O", 0.3134, 0.9272, 0.6832], ["N", 0.0232, 0.7773, 0.7797], ["N", 0.0299, 0.0119, 0.6304], ["B", 0.4605, 0.3039, 0.9471], ["O", 0.9616, 0.4895, 0.9664], ["Si", 0.988, 0.3318, 0.645], ["O", 0.88, 0.9034, 0.7531], ["Si", 0.9395, 0.0562, 0.8812], ["Si", 0.9605, 0.602, 0.7894], ["Si", 0.4417, 0.8617, 0.7492], ["Si", 0.3827, 0.2137, 0.7959], ["Si", 0.1279, 0.4513, 0.7656], ["N", 0.0011, 0.2853, 0.7746], ["O", 0.2923, 0.5082, 0.786], ["O", 0.5325, 0.0311, 0.6307], ["N", 0.3195, 0.0814, 0.7698], ["Si", 0.7114, 0.1092, 0.8913], ["O", 0.994, 0.3448, 0.68], ["O", 0.3557, 0.5706, 0.6797], ["Si", 0.3515, 0.9971, 0.9491], ["N", 0.378, 0.1654, 0.961], ["O", 0.3459, 0.9768, 0.9143], ["O", 0.3272, 0.14, 0.7133], ["B", 0.6745, 0.6599, 0.6451], ["O", 0.4622, 0.7361, 0.8188], ["O", 0.193, 0.6271, 0.8305], ["N", 0.8318, 0.7114, 0.6344], ["N", 0.7923, 0.129, 0.7366], ["Si", 0.1772, 0.1771, 0.642], ["N", 0.4836, 0.4417, 0.9609]]}, "definitions": "The barrier for holes is the channel's valence edge less the insulator's, and that for electrons is the insulator's conduction edge less the channel's. By our own rule, the glass's valence edge passes over one filled level for every 20 anions, which in oxides usually puts it 0.2 to 0.7 eV under the highest, and with nitrogen can put it further. Its conduction edge passes over up to as many empty levels that are spread over fewer than ten atoms.", "run_times": ["r²SCAN and HSE06 on the channel's crystal (8 atoms): 8 s on 16 vCPUs (Intel Xeon).", "melt, quench and vibrations of the glass with PET-MAD, 6 runs (128 atoms): 1,147 to 2,324 s each on 4 vCPUs (AMD EPYC, Intel Xeon).", "r²SCAN relaxation of the glass in the DFT code, 6 runs (128 atoms): 205 to 274 s each on 16 vCPUs (AMD EPYC, Intel Xeon).", "levels of the glass in the DFT code, once with HSE06 and twice with dielectric-dependent PBE0, 6 runs (128 atoms): 194 to 279 s each on 16 vCPUs (AMD EPYC, Intel Xeon).", "melt and quench of the insulator on the channel with PET-MAD, 10 runs (303 atoms): 920 to 2,549 s each on 16 vCPUs (AMD EPYC, Intel Xeon).", "r²SCAN relaxation of the stack in the DFT code, 10 runs (399 atoms): 136 to 517 s each on 16 vCPUs (AMD EPYC, Intel Xeon)."]}